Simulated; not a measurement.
{"formula": "Ta2Ru", "space_group": "I4/mmm", "property": "relaxed structure and formation energy", "method": {"name": "r²SCAN", "program": "our DFT code", "known_error": "On alloys and other crystals with few anions or none in our tests, it missed measured formation enthalpies by 0.05 eV per atom and volumes by 1.5% on average. Its competing phases and elements may have used any of our builds. Put on one zero, their energies agreed within 0.13 meV per atom in nine of ten, but about one magnetic run in fifty ended in another state."}, "notes": ["A learned potential took the relaxation's first steps, and DFT finished it. No distortion of lower symmetry was looked for, except any that an order of spins or orbitals brings, so the crystal may be unstable against one.", "The values with spin–orbit coupling rest on a further run, with no atom moved and the spins started along c. All the others leave it out. In our tests on six compounds, our DFT code and VASP differed by 0.01 eV per atom on average in the coupling's effect on the formation energy.", "The hull is built from a list of measured and predicted phases of these elements, in the same method. Most of those were relaxed by a learned potential and then loosely by DFT, which in a few left the potential's cell as it was.", "In our tests the cohesive energies of 22 transition metals missed by 0.4 eV per atom on average, and a compound carries its elements' errors in proportion.", "The states at the Fermi level are averaged over about 0.1 eV.", "The formation energy is relative to bcc Ta and hcp Ru.", "Our list of phases has no other structure of this formula, so none was compared."], "caution": "Some of these results are doubtful; see the notes after them.", "values": {"formation_energy_eV_per_atom": -0.337, "energy_above_hull_meV_per_atom": 15, "cohesive_energy_eV_per_atom": 7.74, "band_gap_eV": 0.0, "states_at_fermi_level_per_eV_per_atom": 0.65, "unenhanced_sommerfeld_coefficient_mJ_per_K2_per_mol_of_atoms": 1.53, "density_g_per_cm3": 15.55, "volume_Å3_per_atom": 16.48, "magnetic_order": "ferromagnetic", "kind_of_order_is_decided_in_this_method": true, "net_moment_μB_per_formula_unit": 0.2, "formation_energy_with_spin_orbit_eV_per_atom": -0.349, "band_gap_with_spin_orbit_eV": 0.0, "states_at_fermi_level_with_spin_orbit_per_eV_per_atom": 0.71, "dimensions_of_bonding": 3, "is_polar": false, "nearest_neighbours_Å": {"Ta–Ru": 2.75}, "neighbours": {"Ta": "5 Ru (4 at 2.75 and 1 at 3.29 Å) and 9 Ta (4 at 2.82, 1 at 3.17 and 4 at 3.18 Å)", "Ru": "10 Ta (8 at 2.75 and 2 at 3.29 Å) and 4 Ru at 3.18 Å"}, "lowest_mixture_of_other_formulas": [{"formula": "Ta3Ru", "space_group": "P4/mmm", "share_of_atoms": 0.667, "formation_energy_eV_per_atom": -0.313, "structure_is_from": "Alexandria"}, {"formula": "TaRu", "space_group": "P2/m", "share_of_atoms": 0.333, "formation_energy_eV_per_atom": -0.429, "structure_is_from": "our own calculations"}], "energy_above_that_mixture_meV_per_atom": 15}, "structure": {"cell": {"a": 3.184, "c": 9.752}, "sites": [["Ta", "4e", 0, 0, 0.3375], ["Ru", "2a", 0, 0, 0]], "relaxed_in": "r²SCAN", "before_relaxation": {"source": "a calculated one from the Alexandria database", "space_group": "I4/mmm", "cell": {"a": 3.21, "c": 9.759}, "sites": [["Ta", "4e", 0, 0, 0.3373], ["Ru", "2a", 0, 0, 0]]}}, "notes_on_the_results": {"notes": ["The relaxed crystal is itself among the listed phases, one from Alexandria.", "DFT often gives a metal weak moments that the real one lacks, so this one's may not be real."]}, "run_times": {"relaxation_and_ground_state": ["The learned potential PET-MAD, first guess at the structure, which DFT may not use (3 atoms): 12 s on 4 vCPUs (AMD EPYC).", "Our DFT code, r²SCAN single point, 16 runs: from 3 s (3 atoms, 800 k-points, spin-polarised, light settings) to 35 s (6 atoms, 400 k-points, spin-polarised, light settings) on 4 vCPUs, summing to 2.4 min.", "Our DFT code, r²SCAN relaxation, 4 runs (3 atoms): from 6 s (800 k-points, 6 steps) to 53 s (4,608 k-points, spin-polarised, 6 steps) on 4 vCPUs, summing to 80 s.", "Our DFT code, r²SCAN relaxation, 3 runs (3 atoms): from 6 s (800 k-points, spin-polarised, 5 steps) to 14 s (4,608 k-points, 6 steps) on 16 vCPUs, summing to 28 s.", "Our DFT code, r²SCAN single point (6 atoms, 392 k-points, spin-polarised, light settings): 23 s on 4 vCPUs (AMD EPYC).", "Our DFT code, r²SCAN single point with band energies (3 atoms, 4,608 k-points, bands at 349 k-points, spin-polarised): 8 s on 16 vCPUs (AMD EPYC).", "Our DFT code, r²SCAN single point with density of states (3 atoms, 3,087 k-points, spin-polarised): 17 s on 4 vCPUs (Intel Xeon Platinum 8488C).", "Our DFT code, r²SCAN+SOC single point with density of states (3 atoms, 3,087 k-points): 90 s on 4 vCPUs (AMD EPYC 9R45).", "Together these used 34 vCPU-minutes."]}}